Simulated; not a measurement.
{"material": "amorphous As₃₇Se₃₄Te₂₉", "nominal_atomic_percent": {"As": 37.0, "Se": 34.0, "Te": 29.0}, "how_its_cells_were_made": "A learned potential (a NEP) cooled 6 melts of about 100 atoms (starting temperature 1200 K) at 0.7 K/ps, under 0.3 GPa, and another, PET-MAD, annealed them. VASP, in r²SCAN+rVV10 without spin, then relaxed each glass's atoms and volume at 0 K. The melts were cooled under a load, which was chosen to bring six trial glasses near their measured densities. So fast a quench leaves more disorder than a real glass has, and the composition may really crystallise or unmix.", "cell": "Number 1 of 6. One cell's values scatter about the glass's.", "atoms_in_the_cell": {"As": 36, "Se": 33, "Te": 28}, "structure": {"method": "A learned potential's quench, last relaxed in r²SCAN+rVV10 by our DFT code.", "cubic_cell_side_angstrom": 14.47, "positions_angstrom": {"As": [[13.48, 5.66, 0.41], [5.46, 6.7, 4.88], [0.31, 12.37, 4.27], [5.83, 4.88, 1.66], [3.37, 14.04, 4.37], [9.5, 3.97, 14.13], [2.57, 12.34, 10.08], [10.37, 11.46, 5.42], [8.49, 5.65, 6.78], [11.09, 4.82, 2.63], [3.28, 4.14, 12.03], [5.02, 11.41, 7.0], [13.55, 6.22, 8.78], [8.12, 7.34, 14.34], [1.82, 7.89, 13.72], [8.92, 1.07, 12.22], [10.44, 1.82, 7.8], [10.01, 7.11, 9.51], [0.17, 9.13, 11.06], [4.87, 0.48, 2.54], [4.28, 8.2, 14.08], [7.06, 14.1, 5.84], [0.51, 11.22, 0.17], [2.33, 2.27, 10.73], [10.05, 13.16, 9.81], [11.13, 4.42, 5.07], [5.28, 0.05, 11.51], [14.33, 14.09, 11.92], [12.84, 11.37, 2.97], [3.46, 5.33, 4.34], [3.07, 3.15, 7.32], [9.21, 11.64, 0.34], [5.94, 11.27, 13.19], [12.91, 3.51, 1.54], [8.03, 8.04, 6.15], [10.05, 10.24, 11.79]], "Se": [[10.67, 13.88, 7.54], [5.01, 12.42, 10.31], [2.89, 5.46, 6.67], [1.81, 7.35, 11.33], [8.09, 5.72, 9.14], [5.93, 2.13, 3.95], [13.94, 11.56, 6.44], [13.9, 8.64, 8.84], [11.6, 2.68, 14.16], [7.05, 10.63, 0.8], [3.79, 10.57, 14.19], [8.74, 12.18, 12.45], [2.15, 7.16, 3.52], [5.06, 4.61, 10.46], [12.8, 8.06, 12.2], [6.49, 4.75, 5.82], [10.94, 0.63, 10.92], [7.31, 12.11, 7.18], [11.73, 11.46, 10.37], [1.6, 3.85, 9.08], [10.25, 6.23, 13.79], [5.27, 9.18, 7.9], [0.21, 9.66, 1.88], [4.75, 0.17, 6.37], [9.03, 3.44, 11.84], [11.42, 6.36, 7.69], [6.5, 6.96, 2.72], [5.82, 13.64, 13.71], [7.46, 0.49, 10.42], [10.68, 9.82, 14.12], [2.18, 13.52, 12.17], [6.62, 5.46, 13.94], [11.19, 13.14, 3.92]], "Te": [[1.93, 14.12, 8.24], [12.93, 5.67, 11.3], [9.99, 2.08, 5.21], [9.05, 9.24, 8.21], [12.72, 6.89, 2.63], [6.82, 12.89, 3.51], [1.64, 5.56, 0.46], [2.3, 9.28, 5.1], [13.71, 0.28, 4.55], [4.87, 10.82, 4.34], [14.02, 13.31, 9.4], [4.66, 2.62, 13.71], [9.97, 7.75, 4.34], [1.74, 1.66, 4.49], [12.92, 12.85, 0.71], [12.39, 9.7, 5.57], [7.64, 8.21, 11.89], [0.58, 0.56, 0.83], [9.12, 10.22, 3.44], [14.45, 2.31, 11.88], [2.88, 2.31, 1.52], [2.25, 12.91, 1.4], [13.63, 3.85, 5.69], [4.84, 7.99, 11.54], [12.97, 2.68, 8.12], [5.24, 2.68, 8.84], [7.6, 2.98, 2.2], [2.72, 8.99, 7.84]]}}, "density": {"method": "The volume that VASP's r²SCAN+rVV10 gave after the learned potential's quench.", "known_error": "It was about 4% under the measured density in 32 chalcogenide glasses and films.", "g_per_cm3": 4.86}, "thermal_conductivity": {"method": "Calculated by the harmonic theory of Allen and Feldman, in r²SCAN+rVV10 without spin, by our plane-wave PAW DFT code. That relaxed the cell's atoms again at its volume, to 0.003 eV/Å, and found its force constants by perturbation theory, at 300 eV and Γ. They were interpolated to 4×4×4 wavevectors, with the long-ranged forces of the Born charges. A mode's diffusivity sums its couplings to the others by the heat flux, and we gave that sum's delta function a Gaussian's standard deviation of 0.35 meV, which is four spacings of the lower half of the modes. The modes have Bose–Einstein statistics, and the structure is frozen at every temperature. Anharmonicity, the long free paths of sound waves, any electrons' heat and a film's interfaces are left out.", "known_error": "It usually reads low, and it failed its check on changes. For about 35 chalcogenide glasses and films at room temperature, it gave a median of about 0.75 of the measured value, and 0.6 to 1.15 for eight in ten. Most bulk selenides read about 0.7, as did Ge₂Sb₂Te₅, the best-measured film, while one laboratory's films and two Te-rich glasses mostly read high. It followed the changes among bulk Ge–Ga–Se glasses, but among like tellurides it did worse than assuming none. Other temperatures are unchecked, and many such glasses soften or crystallise below 600 K.", "at_300_k_w_per_m_k": 0.126, "along_x_y_and_z_at_300_k_w_per_m_k": [0.131, 0.12, 0.128], "by_temperature_w_per_m_k": {"100 K": 0.116, "150 K": 0.122, "200 K": 0.124, "250 K": 0.126, "300 K": 0.126, "400 K": 0.127, "500 K": 0.127, "600 K": 0.127}}, "dielectric_response": {"method": "Perturbation theory in r²SCAN+rVV10 by our DFT code, on one shifted k-point, with the ions' part from the harmonic modes at Γ. One soft mode can dominate that part in a cell.", "known_error": "These weren't checked against measurements, and defect levels in a quenched cell's gap can inflate them. In 99 chalcogenide cells the electronic constant was a median 6% above that of a method in VASP, and the static one 9%. In this cell, the program warned that the k-points may be too few for this response.", "electronic_dielectric_constant": 11.5, "static_dielectric_constant": 17.8, "mean_born_charges_e": {"As": 1.57, "Se": -1.37, "Te": -0.41}}, "run_times": ["r²SCAN+rVV10 relaxation, perturbation theory with a field and Allen–Feldman sums in our DFT code (97 atoms): 1,017 s on 16 vCPUs (AMD EPYC)."]}